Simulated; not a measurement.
{"formula": "Li4Ca2MgSi2N6", "space_group": "C2/m", "property": "point defect", "of": {"defect": "Si vacancy"}, "method": {"name": "r²SCAN supercell at one k-point, searched from several starting structures in PBEsol, corrected for its size, and set against HSE06's band edges", "program": "VASP 6.6.1, with our DFT code for the band edges and the permittivity, and pydefect 0.10.1 for the correction", "known_error": "This sort of defect wasn't checked systematically, but donors' levels deeper than 0.1 eV were 0.4 eV from measured ones on average, and anion vacancies' 0.6 eV, and localised holes were up to 0.8 eV too deep; formation energies were 0.5 eV off for Schottky and Frenkel pairs, nearly all in halides, and a like calculation of neutral oxygen vacancies was 0.8 eV off."}, "notes": ["Charges from +4 to −4 were calculated, in a supercell of 90 atoms whose images lie 9.8 Å apart. There, at one mean-value k-point, away from Γ, VASP relaxed 71 defect structures with PBEsol, and then, with r²SCAN, the best at each charge that the defect held. A relaxation stops, often at its first step in the second functional, once it is predicted to gain under 4 meV more in the first or 8 meV in the second, and that gain is counted. One that runs out of steps may have up to 50 meV left. The size correction (after Kumagai and Oba) uses a static permittivity of 10 to 31 by axis.", "At a charge of −2 or above, the vacancy's holes can bond the anions around it in many ways. So further starting structures brought those anions together, or moved one towards the empty site. The most promising new structures, if any, were also relaxed in r²SCAN, and count where it finds them clearly lower. A still lower one isn't ruled out.", "The remaining notes are on the crystal's structure and ground state.", "The gap in r²SCAN is typically 20 to 30% too narrow, by our tests."], "caution": "Some of these results are doubtful; see the notes after them.", "values": {"host_band_gap_eV": 4.59, "stable_charges": null, "transition_levels": [{"charges": "+2/+1", "above_valence_band_eV": 1.82, "below_conduction_band_eV": 2.77}, {"charges": "+1/0", "above_valence_band_eV": null, "below_conduction_band_eV": null}, {"charges": "0/-3", "above_valence_band_eV": null, "below_conduction_band_eV": null}, {"charges": "-3/-4", "above_valence_band_eV": 2.87, "below_conduction_band_eV": 1.72, "kind": "hole localised at the defect"}], "formation_energy_with_fermi_level_at_valence_band_top_eV": {"+4": 1.81, "+2": 1.17, "+1": 2.98, "0": null, "-1": 7.31, "-2": 8.74, "-3": 10.65, "-4": 13.52}, "formation_energy_with_fermi_level_in_mid_gap_eV": 3.77, "growth_for_these_energies": {"favours_the_defect": "most", "chemical_potentials_from_elements_at_0_K_eV": {"Si": -3.01}, "in_equilibrium_with": ["N₂ gas at 1000 K and 1 bar", "solid Li₅SiN₃ from our own calculations", "solid Li₄Ca₃Si₂N₆ from the Materials Project", "solid LiMgN from the Materials Project"]}, "opposite_growth": {"chemical_potentials_from_elements_at_0_K_eV": {"Si": -0.71}, "in_equilibrium_with": ["solid Li₂SiN₂ from our own calculations", "solid CaMgSi from the Materials Project", "solid MgSiN₂ from the Materials Project", "solid LiCa₃Si₂N₅ from the Materials Project"], "adds_to_formation_energy_eV": 2.3}, "unpaired_electrons": {"+2": 0, "+1": 1, "0": 0, "-3": 1, "-4": 0}}, "structure": {"cell": {"a": 5.876, "b": 9.774, "c": 5.597, "beta": 94.88}, "sites": [["Li", "8j", 0.1611, 0.1711, 0.6244], ["Ca", "4g", 0, 0.3221, 0], ["Mg", "2a", 0, 0, 0], ["Si", "4i", 0.3213, 0, 0.3674], ["N", "4i", 0.378, 0, 0.6873], ["N", "8j", 0.1776, 0.1442, 0.2521]], "relaxed_in": "r²SCAN", "starting_structure": "a calculated one from the Materials Project"}, "ground_state": {"method": "r²SCAN", "program": "our DFT code", "energy_above_hull_meV_per_atom": 0, "magnetic_order": "none"}, "notes_on_the_results": {"notes": ["Aligned by the mean electrostatic potential, HSE06's valence-band top lies 0.61 eV below r²SCAN's, and its conduction-band bottom 0.18 eV above r²SCAN's, whose gap is 3.80 eV with the supercell's settings. Unless it is said below, a deep level stays put while those edges move, so its depth changes by that edge's shift.", "The charges' crossing (+1/−4) lies 2.11 eV above the valence-band top. At the level (−3/−4) the hole is localised on a pair of N that were 3.34 Å apart. Its energy is taken from the orbital that it empties, in the distorted cell with that orbital filled, since r²SCAN would spread it out, and moves with the valence-band top from r²SCAN to HSE06.", "At a charge of −4, its 4 nearest N (at first 1.74 to 1.82 Å away) move about 0.35 Å outwards. At a charge of +1, with one unpaired electron and 67% of the atoms' spin on four N, one Si and two Ca, one N atom nearby moves 2.2 Å, into the empty site, and then has 2 N at 1.34 Å. At a charge of +2, one N atom nearby moves 2.1 Å, into the empty site, and then has 2 N at 1.33 Å. At a charge of −3 the defect has the localised hole. It is shared by two N, which close from 3.34 to 3.15 Å and hold 43% and 32% of its orbital.", "At a charge of 0 it or the atoms near it can rearrange, but the best such structure that was found misses being stable by 0.23 eV where it comes nearest: its 4 nearest N (at first 1.74 to 1.82 Å away) move by up to 0.3 Å outwards and 0.3 Å inwards, and two N have formed a bond of 1.30 Å.", "The following capture's numbers are only for information, and aren't settled, since the energy of one of its two charges isn't. At a charge of +1 the defect can capture an electron from the conduction-band bottom, which frees 2.44 eV. The atoms then rearrange, by 11.0 amu^½ Å in mass-weighted distance, and give 0.90 eV to phonons, so the emission peaks at 1.55 eV. Of that relaxation, 0.30 eV is the correction for the cell's size, mostly for the ions' polarisation beyond it. The motion and its forces are only those within the cell. An atom moves by 1.5 Å or more, so that distance is too long if a like site lies nearer. By the forces that set off that motion, the phonons' mean energy is 57 meV, and so the Huang–Rhys factor is 16. That makes the band 0.53 eV wide at half its height in the cold, and 0.59 eV at 300 K. The two states' parabolas cross 0.67 eV up, which is the classical barrier to capture without light. Any error in HSE06's gap passes into these energies. This capture is at the level (+1/0), 2.15 eV above the valence-band top and 2.44 eV below the conduction-band bottom. That isn't among the levels above, since the state at a charge of 0 misses being stable by 0.23 eV where it comes nearest. In that state, its 4 nearest N (at first 1.74 to 1.82 Å away) move by up to 0.3 Å outwards and 0.3 Å inwards, and two N have formed a bond of 1.30 Å.", "The closed shell at a charge of 0 came out unstable beside a stable open one, from whose structure it wasn't started. So a lower form or spin of it may have been missed, and its energy and levels aren't settled. By this method a hole also traps itself in the perfect crystal, by 0.39 eV, so no more than the rest of its depth binds it to the defect.", "These numbers aren't settled, and are only for information. The charges that came out stable are +2, +1, −3 and −4. With the Fermi level at the valence-band top, the formation energy came out at 5.13 eV at a charge of 0. Counted from the valence-band top, the runs put the level (+1/−3) at 1.92 eV.", "With the Fermi level at the valence-band top, the formation energy is 2.40 eV at a charge of +3. By these runs that charge is never stable, and in a larger cell the defect may not keep it.", "N₂ is taken as no richer than at 1000 K and 1 bar, and all else is at 0 K. With the Fermi level less than 1.21 eV below the conduction-band bottom its energy is below zero, so it would form until it had pushed the Fermi level back.", "The size correction reaches 2.9 eV, so the energy at a charge of +4 and −4 is less sure. Only the nearest neighbours are listed, so longer bonds may be left out. HSE06 often makes so wide a gap too narrow, by a few tenths of an eV or, in the widest, by over 2 eV, so levels may lie further from one edge or both than is given, and one just inside the true gap may be missed. The edges' error also passes into the formation energies of charged states, and of those with a shallow or localised carrier."]}, "run_times": {"this_property": ["Our DFT code, r²SCAN single point (15 atoms, 60 k-points): 8 s on 4 vCPUs (AMD EPYC).", "Our DFT code, HSE06 single point with band energies (15 atoms, 36 k-points, bands at 5 k-points): 34 s on 16 vCPUs (AMD EPYC).", "Our DFT code, r²SCAN single point with band energies (15 atoms, 126 k-points, bands at 4 k-points): 12 s on 4 vCPUs (AMD EPYC).", "Our DFT code, r²SCAN DFPT Γ-point phonons, permittivity and Born charges with their ground state (15 atoms, 60 k-points, further k-points of its own for the field's response): 26 s on 16 vCPUs (AMD EPYC).", "Our DFT code, r²SCAN DFPT Γ-point phonons with their ground state (15 atoms, 240 k-points): 39 s on 16 vCPUs (AMD EPYC).", "pydefect, finite-size charge corrections, 78 runs: 2 to 5 s each on 4 vCPUs, summing to 2.9 min.", "Its runs, timed or not, include those on the perfect crystal, and any on an element, but not those behind its hull of competing phases."]}}